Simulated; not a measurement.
{"material": "amorphous SiO₂/largely crystalline HfO₂ with an oxide layer of B", "family": "dipole layers between amorphous silica and largely crystalline hafnia", "design": {"dopant": "B", "codopant": null, "share": 50}, "added_cations_1e14_per_cm2": {"B": 7.26}, "method": "Learned potentials made this structure. NEP89 quenched the two films, and PET-MAD relaxed them, and then, with every mass set to 25 u, melted the middle of the stack at 5000 K, held it at 3200 K for 4.5 ps, cooled it to 1400 K in 9 ps and then to 100 K, and relaxed it. r²SCAN at 500 eV (PAW, Γ point, dipole correction) then relaxed it for up to 12 steps, towards 0.12 eV/Å. Atoms tagged 0 stayed where the potentials put them, and those tagged 2 moved as one body. A threshold shift is the vacuum step of a blank, which is the same stack with a layer of HfO₂, less this stack's.", "check_against_measurements": "This method missed its check: for six elements, differences between mean shifts were 0.32 V off, where 0.25 was allowed and predicting no change gives 0.44. That supports a large change's direction, and not its size. The other quantities are unchecked. No measured shift was compared for B.", "limits": "There is no silicon channel, gate metal or fixed charge, and the layer was put at the interface by hand. The potentials have no explicit long-range electrostatics. PET-MAD's energies favour large dipoles more than r²SCAN's do, so it probably exaggerates differences between layers. The slab's free faces can set its gap.", "note": "This is one small glass. Its step scatters by about 0.8 V from glass to glass, so only the mean of many is a prediction. A state's shares are as the DFT code divides it among the atoms, and another division would give other shares.", "caution": "Some of these results are doubtful; see the notes after them.", "zero_of_the_shifts": "The blank only adds HfO₂ to HfO₂, which should shift nothing, yet its vacuum step lies 0.26 ± 0.05 V from that of the stack with no layer, for an unknown cause. So the zero of these shifts is unsure by about that much, and those from the blank were mostly more negative than the measured ones. This layer's mean shift is negative from the blank and positive from the stack with no layer, so the calculation doesn't show which way it moves a threshold.", "threshold_shift_of_all_cells_V": {"mean": -0.07, "standard_error": 0.08, "cells": 127, "mean_from_the_stack_with_no_layer": 0.189}, "r2SCAN": {"vacuum_step_hafnia_less_silica_eV": -1.129, "slab_gap_eV": 4.319, "highest_filled_state_shares": {"Si": 0.0, "O": 0.95, "Hf": 0.04, "B": 0.02}, "lowest_empty_state_shares": {"Si": 0.0, "O": 0.42, "Hf": 0.57, "B": 0.01}, "threshold_shift_V": -0.476, "largest_force_left_eV_per_angstrom": 0.081, "dopants": {"B": {"effective_coordination_number": 2.99, "oxygen_bond_angstrom": 1.368, "share_of_its_oxygens_on_Si": 0.16, "share_of_its_oxygens_on_Hf": 0.58}}, "Si_O_Si_bridges": 45, "oxygens_on_one_Si": 6, "O_O_bonds": 0}, "structure_from_the_learned_potentials": {"cell_angstrom": [10.5, 10.5, 29.0], "elements": "Si Si O O Si O O Si O Si Si Si O O O O Si Si O O O O Si O O O O O Si O Si O O O O O Si O Si O Si O O O O O O O O O Si O Si Si Si Si O Si O O O O O Si Si O O O O O O Si O Hf O Hf O O O O O O O O O Hf O Hf Hf O O O O O O Hf Hf O Hf Hf O O O O O O Hf Hf O Hf Hf Hf O O Hf O Hf O O Hf O Hf O O Hf Hf O Hf O O O O O O Hf O O O O Hf O Hf O O B O B B B O O B O B O O O O O O B O B O", "tags": "01100001000110100010110101011010010101101011100000010111000111101101010122212111112121121221121211112112222111212221222222221211222111221122111111111111111111111111", "positions_angstrom": [[4.136, 7.156, 6.428], [6.924, 8.883, 12.854], [7.685, 3.078, 11.298], [8.192, 3.64, 8.746], [0.783, 10.255, 6.08], [3.46, 0.611, 9.112], [5.888, 6.121, 8.646], [3.614, 6.598, 11.563], [10.328, 5.417, 8.025], [1.398, 2.364, 6.573], [1.23, 7.497, 5.999], [4.85, 6.815, 14.227], [7.53, 8.81, 11.282], [1.045, 3.868, 6.149], [2.99, 2.75, 10.47], [9.166, 0.664, 8.945], [3.33, 0.616, 7.504], [4.938, 7.411, 9.043], [4.258, 6.062, 12.924], [4.761, 0.127, 6.965], [5.556, 1.957, 12.254], [5.25, 5.773, 15.416], [5.347, 4.935, 7.624], [3.508, 0.384, 11.637], [4.253, 4.158, 8.534], [6.102, 7.686, 13.654], [7.31, 9.97, 7.181], [1.208, 6.796, 10.058], [8.849, 7.918, 10.921], [4.71, 5.647, 6.309], [8.799, 3.54, 10.243], [0.608, 2.029, 7.954], [0.932, 1.259, 5.444], [1.202, 0.699, 10.236], [3.703, 7.352, 7.987], [3.113, 5.309, 10.727], [5.804, 9.42, 7.249], [5.348, 4.081, 10.854], [9.53, 5.532, 12.277], [8.168, 1.87, 6.799], [0.043, 1.423, 9.357], [9.794, 10.191, 6.676], [8.252, 9.226, 13.725], [5.761, 9.984, 12.769], [2.474, 7.709, 12.045], [0.265, 6.257, 5.556], [1.03, 7.616, 7.628], [5.348, 8.243, 6.181], [2.071, 10.156, 7.098], [5.714, 8.797, 8.753], [7.937, 3.423, 7.173], [10.053, 2.553, 10.354], [8.584, 0.428, 7.423], [2.762, 1.14, 10.434], [3.916, 4.034, 10.125], [0.973, 7.393, 11.55], [6.418, 3.913, 6.996], [10.377, 4.962, 6.462], [2.784, 7.264, 5.571], [4.609, 7.43, 10.611], [10.311, 8.533, 11.443], [9.506, 4.872, 10.803], [6.389, 4.199, 13.33], [0.256, 6.779, 8.793], [4.717, 0.689, 12.687], [8.493, 6.742, 12.018], [2.973, 2.084, 6.875], [9.295, 7.436, 9.402], [0.846, 8.879, 5.229], [9.134, 4.666, 13.56], [8.918, 4.305, 6.218], [6.249, 3.368, 11.983], [3.601, 0.334, 23.707], [10.221, 7.331, 22.244], [6.087, 2.082, 21.944], [6.464, 6.615, 17.336], [6.085, 5.581, 21.951], [4.647, 7.346, 20.141], [4.881, 5.508, 17.892], [7.453, 7.129, 19.052], [10.484, 2.733, 13.536], [0.07, 8.77, 14.097], [0.836, 9.08, 21.951], [1.657, 1.164, 13.622], [0.834, 5.582, 21.957], [8.916, 5.491, 19.584], [1.852, 9.421, 19.287], [2.308, 2.082, 23.336], [1.615, 8.416, 15.201], [8.85, 3.83, 23.712], [8.81, 2.087, 21.748], [3.446, 7.381, 15.009], [10.029, 0.294, 20.147], [3.563, 2.089, 21.752], [10.195, 3.896, 20.08], [10.221, 3.831, 22.241], [3.769, 2.203, 19.553], [9.952, 2.018, 18.136], [6.914, 4.005, 15.232], [0.967, 3.516, 18.34], [6.086, 9.08, 21.948], [7.75, 3.865, 19.328], [2.639, 6.526, 18.352], [3.562, 9.079, 21.755], [3.599, 3.831, 23.71], [8.808, 5.58, 21.755], [2.307, 5.58, 23.34], [3.724, 9.092, 19.56], [9.581, 7.339, 16.984], [8.328, 8.955, 19.745], [2.307, 9.08, 23.339], [0.612, 0.187, 18.493], [8.85, 0.334, 23.702], [8.848, 7.331, 23.714], [7.556, 9.08, 23.336], [9.754, 7.374, 20.135], [10.224, 0.332, 22.235], [6.408, 3.83, 23.762], [3.558, 5.58, 21.754], [7.558, 2.082, 23.332], [3.598, 7.33, 23.709], [4.974, 0.332, 22.237], [6.411, 0.333, 23.762], [1.158, 3.83, 23.768], [3.805, 5.517, 19.66], [7.556, 5.58, 23.339], [0.628, 9.196, 16.832], [8.547, 2.045, 19.632], [1.161, 0.332, 23.762], [1.158, 7.333, 23.771], [6.408, 7.332, 23.764], [2.445, 10.162, 15.283], [7.511, 0.314, 19.61], [4.489, 0.348, 20.145], [4.97, 3.831, 22.236], [8.81, 9.077, 21.754], [4.886, 3.813, 20.149], [2.192, 4.102, 16.824], [0.836, 2.083, 21.948], [4.971, 7.329, 22.238], [4.457, 9.21, 17.741], [3.173, 5.758, 16.638], [7.648, 5.361, 16.51], [2.443, 3.951, 19.593], [5.534, 9.5, 16.949], [0.49, 6.19, 12.53], [9.4, 3.384, 14.042], [9.945, 8.618, 17.218], [0.314, 1.408, 13.606], [5.858, 0.265, 16.534], [8.579, 2.931, 14.989], [0.056, 6.341, 16.981], [4.719, 1.901, 17.896], [9.558, 9.646, 13.762], [10.324, 5.318, 17.869], [5.926, 2.568, 16.021], [1.974, 1.66, 18.6], [9.814, 0.478, 13.574], [1.146, 6.546, 16.161], [6.322, 8.434, 16.56], [5.474, 1.562, 16.827], [9.232, 9.458, 18.005], [2.67, 0.609, 14.348], [3.967, 0.949, 14.09]]}, "structure_after_r2SCAN": {"cell_angstrom": [10.5, 10.5, 29.0], "elements": "Si Si O O Si O O Si O Si Si Si O O O O Si Si O O O O Si O O O O O Si O Si O O O O O Si O Si O Si O O O O O O O O O Si O Si Si Si Si O Si O O O O O Si Si O O O O O O Si O Hf O Hf O O O O O O O O O Hf O Hf Hf O O O O O O Hf Hf O Hf Hf O O O O O O Hf Hf O Hf Hf Hf O O Hf O Hf O O Hf O Hf O O Hf Hf O Hf O O O O O O Hf O O O O Hf O Hf O O B O B B B O O B O B O O O O O O B O B O", "tags": "01100001000110100010110101011010010101101011100000010111000111101101010122212111112121121221121211112112222111212221222222221211222111221122111111111111111111111111", "positions_angstrom": [[4.136, 7.156, 6.428], [7.072, 8.92, 12.902], [7.759, 3.032, 11.287], [8.192, 3.64, 8.746], [0.783, 10.255, 6.08], [3.46, 0.611, 9.112], [5.888, 6.121, 8.646], [3.701, 6.56, 11.611], [10.328, 5.417, 8.025], [1.398, 2.364, 6.573], [1.23, 7.497, 5.999], [5.09, 6.798, 14.247], [7.646, 8.887, 11.318], [1.045, 3.868, 6.149], [3.048, 2.714, 10.506], [9.166, 0.664, 8.945], [3.33, 0.616, 7.504], [4.938, 7.411, 9.043], [4.466, 6.098, 12.93], [4.761, 0.127, 6.965], [5.637, 1.78, 11.906], [5.501, 5.711, 15.392], [5.347, 4.935, 7.624], [3.492, 0.301, 11.659], [4.253, 4.158, 8.534], [6.345, 7.671, 13.703], [7.31, 9.97, 7.181], [1.23, 6.738, 10.055], [8.923, 7.948, 10.95], [4.71, 5.647, 6.309], [8.83, 3.543, 10.223], [0.608, 2.029, 7.954], [0.932, 1.259, 5.444], [1.207, 0.694, 10.246], [3.703, 7.352, 7.987], [3.179, 5.266, 10.801], [5.804, 9.42, 7.249], [5.417, 4.063, 10.828], [9.499, 5.516, 12.268], [8.168, 1.87, 6.799], [0.054, 1.42, 9.355], [9.794, 10.191, 6.676], [8.411, 9.295, 13.739], [5.807, 9.92, 12.838], [2.503, 7.588, 12.131], [0.265, 6.257, 5.556], [1.03, 7.616, 7.628], [5.348, 8.243, 6.181], [2.071, 10.156, 7.098], [5.714, 8.797, 8.753], [7.937, 3.423, 7.173], [10.113, 2.599, 10.311], [8.584, 0.428, 7.423], [2.778, 1.108, 10.452], [3.963, 4.004, 10.14], [1.019, 7.29, 11.568], [6.418, 3.913, 6.996], [10.377, 4.962, 6.462], [2.784, 7.264, 5.571], [4.599, 7.439, 10.607], [10.405, 8.478, 11.499], [9.472, 4.903, 10.778], [6.355, 3.932, 13.343], [0.256, 6.779, 8.793], [4.793, 0.64, 12.608], [8.515, 6.767, 12.022], [2.973, 2.084, 6.875], [9.339, 7.484, 9.418], [0.846, 8.879, 5.229], [9.042, 4.632, 13.524], [8.918, 4.305, 6.218], [6.29, 3.244, 11.914], [4.181, 0.349, 23.873], [10.801, 7.346, 22.41], [6.667, 2.097, 22.11], [7.01, 6.651, 17.449], [6.665, 5.596, 22.117], [5.211, 7.359, 20.298], [5.391, 5.607, 17.977], [8.032, 7.11, 19.158], [10.503, 2.77, 13.398], [0.199, 8.75, 14.237], [1.416, 9.095, 22.117], [1.796, 1.429, 13.829], [1.413, 5.598, 22.123], [9.476, 5.484, 19.765], [2.422, 9.432, 19.411], [2.888, 2.098, 23.502], [1.874, 8.372, 15.164], [9.429, 3.846, 23.878], [9.39, 2.102, 21.914], [3.757, 7.398, 15.072], [10.641, 0.337, 20.308], [4.143, 2.104, 21.918], [10.781, 3.916, 20.246], [10.8, 3.847, 22.407], [4.337, 2.214, 19.724], [10.523, 2.03, 18.287], [7.073, 4.016, 15.206], [1.531, 3.526, 18.514], [6.666, 9.096, 22.114], [8.33, 3.864, 19.515], [3.115, 6.491, 18.521], [4.141, 9.095, 21.921], [4.179, 3.846, 23.876], [9.387, 5.596, 21.921], [2.887, 5.596, 23.506], [4.29, 9.112, 19.734], [10.067, 7.351, 17.143], [8.904, 8.938, 19.914], [2.887, 9.095, 23.505], [1.186, 0.2, 18.639], [9.43, 0.349, 23.868], [9.428, 7.347, 23.88], [8.136, 9.095, 23.502], [10.315, 7.386, 20.296], [10.804, 0.347, 22.401], [6.988, 3.845, 23.927], [4.138, 5.596, 21.92], [8.138, 2.098, 23.498], [4.178, 7.346, 23.875], [5.554, 0.347, 22.403], [6.99, 0.349, 23.928], [1.738, 3.845, 23.934], [4.368, 5.535, 19.793], [8.136, 5.595, 23.505], [1.167, 9.172, 16.91], [9.142, 2.039, 19.798], [1.741, 0.348, 23.928], [1.738, 7.349, 23.937], [6.988, 7.347, 23.93], [2.724, 10.089, 15.024], [8.115, 0.305, 19.778], [5.063, 0.357, 20.323], [5.55, 3.846, 22.402], [9.39, 9.093, 21.919], [5.454, 3.838, 20.293], [2.708, 4.111, 16.966], [1.416, 2.098, 22.114], [5.551, 7.344, 22.404], [5.017, 9.23, 17.915], [3.612, 5.795, 16.761], [7.972, 5.354, 16.443], [3.016, 3.955, 19.757], [6.025, 9.511, 17.033], [0.487, 6.102, 12.537], [9.433, 3.357, 13.985], [10.494, 8.62, 17.366], [0.451, 1.489, 13.625], [6.259, 0.272, 16.541], [8.707, 2.866, 14.985], [0.514, 6.324, 17.114], [5.272, 1.857, 18.075], [9.738, 9.653, 13.825], [10.801, 5.301, 18.001], [6.137, 2.597, 16.066], [2.541, 1.681, 18.761], [10.059, 0.462, 13.563], [1.574, 6.514, 16.258], [6.807, 8.445, 16.633], [5.874, 1.554, 16.905], [9.834, 9.463, 18.193], [2.86, 0.718, 14.295], [4.128, 1.139, 13.99]]}, "notes_on_the_results": {"known_limit": "The melt's height was fixed by an assumed volume for each oxide, mostly near its crystal's, so the added thickness largely repeats that input, and says little about which volumes suit a glass. Also, the blank's own HfO₂ opens about two Si–O–Si bridges a cell, and leaves about four more oxygens on one Si, so a gain in bridges against the blank needn't mean that a layer makes any. "}, "run_times": ["melt and quench of 2 cells with the learned potential PET-MAD, 64 runs (164 atoms): 2,351 to 4,803 s each on 4 vCPUs (AMD EPYC, Intel Xeon).", "r²SCAN relaxation, 128 runs (164 atoms): 96 to 655 s each on 16 vCPUs (AMD EPYC, Intel Xeon).", "HSE06 single point, 4 runs (164 atoms): 414 to 902 s each on 16 vCPUs (AMD EPYC, Intel Xeon)."]}